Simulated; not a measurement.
{"formula": "ScVO4", "space_group": "P2_1/c", "property": "relaxed structure and formation energy", "method": {"name": "r²SCAN", "program": "dft", "known_error": "On oxides and halides in our tests, it missed measured formation enthalpies by 0.07 eV per atom and volumes by 1% on average. Its competing phases and elements may have used any of our builds. Put on one zero, their energies agreed within 0.13 meV per atom in nine of ten, but about one magnetic run in fifty ended in another state."}, "notes": ["A learned potential took the relaxation's first steps, and DFT finished it. No distortion of lower symmetry was looked for, except any that an order of spins or orbitals brings, so the crystal may be unstable against one.", "The hull is built from a list of measured and predicted phases of these elements, in the same method. Most of those were relaxed by a learned potential and then loosely by DFT, which in a few left the potential's cell as it was.", "In our tests the cohesive energies of 22 transition metals missed by 0.4 eV per atom on average, and a compound carries its elements' errors in proportion.", "A label such as O1 counts that element's sites, in the structure's order.", "The formation energy is relative to hcp Sc (ferromagnetic in r²SCAN, unlike the real metal; the moments lower that metal by about 40 meV per Sc atom), bcc V and O₂ molecules.", "The gap in r²SCAN is typically 20 to 30% too narrow, by our tests."], "values": {"formation_energy_eV_per_atom": -3.003, "energy_above_hull_meV_per_atom": 136, "cohesive_energy_eV_per_atom": 6.35, "band_gap_eV": 1.31, "gap_is_direct": false, "least_direct_gap_eV": 1.41, "density_g_per_cm3": 4.11, "volume_Å3_per_atom": 10.76, "magnetic_order": "none", "dimensions_of_bonding": 3, "is_polar": false, "nearest_neighbours_Å": {"V–O": 1.81, "Sc–O": 2.07}, "neighbours": {"Sc": "6 O (4 at 2.07 and 2 at 2.13 Å) [ScO₆ octahedron, angles 73 to 107°]", "V": "6 O (2 at 1.81, 2 at 1.86 and 2 at 1.98 Å) [VO₆ octahedron, angles 86 to 94°]", "O1": "1 V at 1.81 Å and 2 Sc at 2.07 Å", "O2": "2 V at 1.86 and 1.98 Å and 1 Sc at 2.13 Å"}, "shortest_distances_of_other_pairs_Å": {"Sc–V": 3.02, "Sc–Sc": 3.59, "V–V": 3.59}, "lowest_mixture_of_other_formulas": [{"formula": "ScV3O9", "space_group": "C2/c", "share_of_atoms": 0.722, "formation_energy_eV_per_atom": -2.786, "structure_is_from": "Alexandria"}, {"formula": "Sc2O3", "space_group": "Ia-3", "share_of_atoms": 0.278, "formation_energy_eV_per_atom": -3.857, "structure_is_from": "the Materials Project"}], "energy_above_that_mixture_meV_per_atom": 81}, "measured": ["Measured on ScVO4 (I41/amd): density 3600 kg/m³.", "Measured on ScVO4 (I41/amd): optical gap 3.49 eV (77 K, lowest band of the luminescence excitation spectrum).", "Measured on ScVO4 (I41/amd): volume 11.79 Å³/atom (296 K, diffraction).", "Measured on ScVO4 (I41/amd): volume 11.72 Å³/atom (diffraction)."], "structure": {"cell": {"a": 5.491, "b": 4.691, "c": 5.445, "beta": 113.04}, "sites": [["Sc", "2a", 0, 0, 0], ["V", "2d", 0.5, 0, 0.5], ["O", "4e", 0.1785, 0.1695, 0.3805], ["O", "4e", 0.3731, 0.7085, 0.6845]], "relaxed_in": "r²SCAN", "before_relaxation": {"source": "a calculated one from the Alexandria database", "space_group": "P2_1/c", "cell": {"a": 5.574, "b": 4.739, "c": 5.526, "beta": 113.25}, "sites": [["Sc", "2a", 0, 0, 0], ["V", "2d", 0.5, 0, 0.5], ["O", "4e", 0.1779, 0.1722, 0.3777], ["O", "4e", 0.3702, 0.7093, 0.6822]]}}, "notes_on_the_results": {"notes": ["Through its 6 O, Sc shares edges with 2 V, and corners with 4 Sc (Sc–O–Sc 120°) and 4 V. Through its 6 O, V shares edges with 2 Sc, and corners with 4 Sc and 4 V (V–O–V 139°).", "The crystal lies 136 meV per atom above another structure of this formula, a measured one (COD 4501809) in space group I4_1/amd. That structure has a formation energy of −3.138 eV per atom and 11.7 Å³ per atom, and is listed with 12 atoms in its primitive cell. On its own mesh of k-points, that structure's gap is 3.0 eV in r²SCAN.", "No moments survive from a start with parallel spins.", "The band gap is indirect, from a point near k = (0.06, 0.13, −0.11) to the zone-boundary point k = (0.5, 0, 0). The least direct gap lies at the zone-boundary point k = (0.5, 0, 0). Here k is in the reciprocal axes of the conventional cell."]}, "run_times": {"relaxation_and_ground_state": ["The learned potential PET-OMat, first guess at the structure, which DFT may not use (12 atoms): 8 s on 4 vCPUs (AMD EPYC).", "r²SCAN single point, 2 runs (12 atoms): 11 s (72 k-points, spin-polarised) and 14 s (288 k-points) on 4 vCPUs (AMD EPYC).", "r²SCAN relaxation (12 atoms, 72 k-points, 6 steps): 12 s on 4 vCPUs (AMD EPYC).", "r²SCAN single point with band energies (12 atoms, 72 k-points, bands at 167 k-points): 7 s on 16 vCPUs (AMD EPYC).", "r²SCAN single point with band energies (12 atoms, 72 k-points, bands at 32 k-points): 9 s on 4 vCPUs (AMD EPYC).", "Together these used 5.5 vCPU-minutes."]}}